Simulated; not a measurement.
{"material": "amorphous SiO₂/largely crystalline HfO₂ with an oxide layer of 75% Yb and 25% Sr", "family": "dipole layers between amorphous silica and largely crystalline hafnia", "design": {"dopant": "Yb", "codopant": "Sr", "share": 25}, "added_cations_1e14_per_cm2": {"Sr": 1.81, "Yb": 5.44}, "method": "Learned potentials made this structure. NEP89 quenched the two films, and PET-MAD relaxed them, and then, with every mass set to 25 u, melted the middle of the stack at 5000 K, held it at 3200 K for 4.5 ps, cooled it to 1400 K in 9 ps and then to 100 K, and relaxed it. r²SCAN in VASP at 420 eV (PAW, Γ point, dipole correction) then relaxed it for up to 12 steps, towards 0.12 eV/Å. Atoms tagged 0 stayed where the potentials put them, and those tagged 2 moved as one body. A threshold shift is the vacuum step of a blank, which is the same stack with a layer of HfO₂, less this stack's. The learned potential is poor for open 4f shells, so it melted Lu in place of Yb, and only the DFT relaxation tells the two apart. There Yb is trivalent, with its 4f electrons held in the core, so their levels are left out of the gap. Our DFT code has no PAW file of Eu, Gd or Yb with 4f in the core, so VASP calculated these cells. The undoped ones are our DFT code's.", "check_against_measurements": "This method missed its check: for six elements, differences between mean shifts were 0.32 V off, where 0.25 was allowed and predicting no change gives 0.44. That supports a large change's direction, and not its size. The other quantities are unchecked. Measured with Sr alone, in other stacks: the most negative of five caps of unknown dose (Kirsch et al., Applied Physics Letters, 2008), whose shifts were 0.25 to 0.6 V in size (Sivasubramani et al., VLSI Symposium 2007). No measured shift was compared for Yb.", "limits": "There is no silicon channel, gate metal or fixed charge, and the layer was put at the interface by hand. The potentials have no explicit long-range electrostatics. PET-MAD's energies favour large dipoles more than r²SCAN's do, so it probably exaggerates differences between layers. The slab's free faces can set its gap. The melt's height is fixed by an assumed volume for each oxide, which the added thickness mostly repeats.", "note": "This is one small glass. Its step scatters from glass to glass by 0.6 to 1.2 V, depending on the layer, so only the mean of many is a prediction. A state's shares are of its weight inside VASP's PAW spheres, and another division would give other shares.", "zero_of_the_shifts": "The blank only adds HfO₂ to HfO₂, which should shift nothing, yet its vacuum step lies 0.26 ± 0.05 V from that of the stack with no layer, for an unknown cause. So the zero of these shifts is unsure by about that much, and those from the blank were mostly more negative than the measured ones.", "threshold_shift_of_all_cells_V": {"mean": -0.468, "standard_error": 0.078, "cells": 127, "mean_from_the_stack_with_no_layer": -0.205}, "r2SCAN": {"vacuum_step_hafnia_less_silica_eV": -2.128, "slab_gap_eV": 2.574, "highest_filled_state_shares": {"Si": 0.01, "O": 0.95, "Hf": 0.0, "Yb": 0.03, "Sr": 0.01}, "lowest_empty_state_shares": {"Si": 0.0, "O": 0.17, "Hf": 0.83, "Yb": 0.0, "Sr": 0.0}, "threshold_shift_V": 0.881, "largest_force_left_eV_per_angstrom": 0.156, "dopants": {"Sr": {"effective_coordination_number": 5.47, "oxygen_bond_angstrom": 2.514, "share_of_its_oxygens_on_Si": 0.73, "share_of_its_oxygens_on_Hf": 0.18}, "Yb": {"effective_coordination_number": 5.33, "oxygen_bond_angstrom": 2.201, "share_of_its_oxygens_on_Si": 0.32, "share_of_its_oxygens_on_Hf": 0.71}}, "Si_O_Si_bridges": 41, "oxygens_on_one_Si": 14, "O_O_bonds": 0}, "structure_from_the_learned_potentials": {"cell_angstrom": [10.5, 10.5, 29.0], "elements": "Si O O O O O O Si O Si O O Si O Si Si O O O O O O O Si O Si Si Si O Si O O Si O Si O O O Si Si O O O O O O Si Si O O O O O O Si Si O O O O O Si Si O O O O Si O Si O Si Hf O O Hf O O Hf Hf Hf O O Hf O O Hf O O O O O O Hf Hf O O Hf O O O O O O O O Hf O O Hf O O Hf Hf O O Hf O O O O O O Hf O Hf O O O Hf O O O Hf Hf Hf Hf O O O O O Hf Hf O Yb O Yb Yb Yb Sr O O O O O Sr O O Yb O O Yb", "tags": "1110101010101110100110010101011000111110100101100001110011010011010000012111122211122211212122121112111211122212212212112221211112122121212122221111111111111111111", "positions_angstrom": [[8.15, 3.178, 11.575], [2.352, 6.163, 11.222], [7.095, 5.084, 14.577], [4.388, 4.452, 6.149], [9.254, 6.472, 13.875], [7.135, 4.186, 6.082], [0.058, 0.165, 10.652], [8.097, 5.47, 6.458], [9.465, 2.447, 11.038], [2.338, 1.19, 5.894], [6.041, 1.248, 9.874], [5.652, 2.505, 7.527], [5.43, 8.445, 9.568], [7.576, 6.443, 10.128], [9.689, 7.772, 13.044], [0.326, 8.301, 8.519], [2.8, 7.064, 16.021], [5.387, 7.601, 8.127], [7.51, 8.94, 7.06], [7.526, 10.374, 14.539], [5.017, 7.436, 10.771], [2.685, 3.723, 7.862], [7.8, 0.941, 7.651], [8.636, 4.962, 14.105], [9.202, 10.196, 5.505], [4.493, 0.786, 10.285], [0.176, 9.542, 5.836], [3.054, 5.528, 12.574], [9.549, 5.746, 5.757], [0.404, 1.704, 10.792], [8.537, 8.249, 11.928], [5.148, 8.707, 5.865], [6.307, 1.23, 8.298], [0.181, 9.492, 7.45], [1.772, 7.681, 11.133], [7.318, 2.016, 12.332], [9.446, 8.176, 9.377], [2.035, 5.456, 13.849], [7.366, 5.106, 9.222], [5.132, 10.328, 6.121], [10.059, 8.952, 14.114], [1.743, 5.409, 5.921], [5.978, 4.854, 8.363], [4.16, 6.66, 13.088], [0.517, 6.892, 7.728], [3.486, 1.736, 9.48], [1.476, 1.78, 15.987], [0.481, 6.482, 6.154], [0.49, 7.967, 5.369], [2.345, 2.781, 5.436], [3.814, 0.568, 5.576], [4.428, 9.697, 9.897], [1.517, 8.25, 9.641], [8.645, 4.297, 12.637], [2.765, 4.144, 6.291], [6.256, 7.944, 6.796], [7.472, 3.88, 10.266], [5.979, 9.075, 18.377], [8.501, 5.274, 8.033], [4.288, 1.042, 11.847], [6.557, 0.323, 5.458], [7.849, 10.387, 6.389], [4.448, 7.988, 12.188], [2.891, 8.588, 11.938], [1.267, 0.123, 5.264], [1.024, 2.565, 9.558], [5.297, 0.058, 7.747], [2.272, 2.344, 8.607], [1.971, 1.234, 7.477], [5.749, 4.013, 6.973], [7.004, 6.656, 6.178], [8.184, 7.939, 10.331], [9.809, 2.211, 23.301], [1.671, 0.638, 20.071], [6.048, 1.607, 17.202], [7.722, 5.57, 19.173], [9.767, 10.253, 19.44], [3.411, 3.96, 23.727], [1.968, 7.459, 22.206], [4.559, 5.708, 23.294], [2.448, 5.141, 15.762], [4.357, 0.922, 19.595], [2.338, 4.157, 20.171], [9.807, 5.71, 23.309], [5.809, 5.709, 21.709], [5.851, 0.458, 23.675], [10.04, 1.703, 19.846], [7.081, 4.03, 20.151], [8.659, 7.462, 23.736], [2.619, 1.743, 17.281], [8.662, 0.467, 23.736], [1.359, 7.352, 19.945], [8.66, 3.959, 23.731], [4.557, 9.206, 23.299], [1.189, 9.222, 19.208], [0.558, 9.204, 21.724], [7.795, 4.708, 17.317], [9.664, 3.712, 17.223], [9.677, 5.166, 18.988], [0.602, 3.962, 23.674], [7.739, 7.477, 19.97], [3.118, 9.217, 18.673], [5.78, 5.851, 18.407], [3.086, 9.207, 21.912], [10.416, 1.819, 16.473], [4.311, 4.489, 16.027], [1.162, 5.489, 19.158], [8.338, 2.212, 21.912], [0.602, 0.46, 23.674], [7.224, 7.461, 22.202], [8.664, 2.409, 18.645], [3.41, 7.458, 23.726], [9.809, 9.21, 23.311], [4.367, 5.433, 19.816], [8.337, 9.213, 21.925], [3.083, 5.709, 21.91], [7.953, 9.293, 19.122], [0.565, 2.21, 21.718], [0.747, 2.827, 18.835], [7.101, 0.334, 20.102], [0.557, 5.713, 21.722], [3.089, 2.208, 21.917], [5.851, 3.965, 23.674], [2.846, 2.259, 19.286], [3.411, 0.457, 23.73], [4.743, 9.444, 19.866], [0.922, 4.869, 17.151], [5.213, 9.077, 13.063], [4.502, 3.45, 19.158], [7.225, 0.462, 22.208], [4.475, 9.744, 16.125], [8.336, 5.712, 21.921], [5.85, 7.455, 23.67], [6.098, 5.287, 16.229], [7.222, 3.962, 22.202], [4.42, 1.191, 16.329], [4.557, 2.209, 23.306], [8.335, 9.281, 17.19], [5.811, 2.215, 21.724], [4.605, 1.614, 14.449], [0.601, 7.461, 23.684], [5.812, 9.205, 21.717], [1.973, 3.958, 22.201], [1.974, 0.458, 22.203], [9.451, 4.164, 15.263], [6.289, 2.178, 19.23], [1.196, 1.906, 12.2], [5.985, 0.624, 13.202], [2.993, 2.382, 13.073], [6.568, 9.193, 15.978], [2.606, 8.816, 14.487], [0.637, 9.012, 17.387], [0.484, 7.63, 12.099], [6.96, 8.937, 9.911], [4.424, 7.444, 20.041], [5.834, 7.215, 16.102], [9.296, 0.402, 12.681], [1.567, 0.364, 15.229], [3.043, 5.868, 18.38], [4.148, 7.627, 17.522], [3.684, 4.111, 12.28], [2.058, 2.992, 15.11], [9.985, 10.016, 16.012]]}, "structure_after_r2SCAN": {"cell_angstrom": [10.5, 10.5, 29.0], "elements": "Si O O O O O O Si O Si O O Si O Si Si O O O O O O O Si O Si Si Si O Si O O Si O Si O O O Si Si O O O O O O Si Si O O O O O O Si Si O O O O O Si Si O O O O Si O Si O Si Hf O O Hf O O Hf Hf Hf O O Hf O O Hf O O O O O O Hf Hf O O Hf O O O O O O O O Hf O O Hf O O Hf Hf O O Hf O O O O O O Hf O Hf O O O Hf O O O Hf Hf Hf Hf O O O O O Hf Hf O Yb O Yb Yb Yb Sr O O O O O Sr O O Yb O O Yb", "tags": "1110101010101110100110010101011000111110100101100001110011010011010000012111122211122211212122121112111211122212212212112221211112122121212122221111111111111111111", "positions_angstrom": [[8.088, 3.075, 11.487], [2.378, 6.124, 11.129], [6.819, 5.074, 14.322], [4.388, 4.452, 6.149], [9.142, 6.352, 13.79], [7.135, 4.186, 6.082], [0.011, 0.065, 10.407], [8.097, 5.47, 6.458], [9.386, 2.268, 11.013], [2.338, 1.19, 5.894], [6.023, 1.215, 9.877], [5.652, 2.505, 7.527], [5.397, 8.427, 9.578], [7.512, 6.353, 10.115], [9.596, 7.637, 12.953], [0.326, 8.301, 8.519], [2.252, 6.896, 15.8], [5.387, 7.601, 8.127], [7.51, 8.94, 7.06], [7.401, 10.34, 14.486], [5.036, 7.466, 10.841], [2.685, 3.723, 7.862], [7.8, 0.941, 7.651], [8.382, 4.892, 13.948], [9.202, 10.196, 5.505], [4.465, 0.771, 10.278], [0.176, 9.542, 5.836], [3.056, 5.414, 12.46], [9.549, 5.746, 5.757], [0.355, 1.588, 10.683], [8.498, 8.089, 11.812], [5.148, 8.707, 5.865], [6.307, 1.23, 8.298], [0.181, 9.492, 7.45], [1.788, 7.632, 11.124], [7.205, 1.974, 12.286], [9.414, 8.095, 9.317], [1.923, 5.199, 13.616], [7.365, 5.034, 9.192], [5.132, 10.328, 6.121], [9.809, 8.883, 13.967], [1.743, 5.409, 5.921], [5.978, 4.854, 8.363], [4.102, 6.555, 13.077], [0.517, 6.892, 7.728], [3.478, 1.744, 9.485], [1.0, 1.688, 15.798], [0.481, 6.482, 6.154], [0.49, 7.967, 5.369], [2.345, 2.781, 5.436], [3.814, 0.568, 5.576], [4.397, 9.684, 9.88], [1.494, 8.241, 9.664], [8.535, 4.264, 12.476], [2.765, 4.144, 6.291], [6.256, 7.944, 6.796], [7.482, 3.742, 10.136], [5.376, 8.888, 18.168], [8.501, 5.274, 8.033], [4.227, 1.002, 11.844], [6.557, 0.323, 5.458], [7.849, 10.387, 6.389], [4.441, 7.94, 12.283], [2.893, 8.538, 11.969], [1.267, 0.123, 5.264], [0.983, 2.541, 9.522], [5.297, 0.058, 7.747], [2.272, 2.344, 8.607], [1.971, 1.234, 7.477], [5.749, 4.013, 6.973], [7.004, 6.656, 6.178], [8.136, 7.833, 10.221], [9.202, 2.058, 23.017], [1.063, 0.457, 19.812], [5.452, 1.176, 17.054], [7.203, 5.408, 18.927], [9.165, 10.066, 19.118], [2.804, 3.807, 23.443], [1.362, 7.305, 21.922], [3.953, 5.555, 23.01], [2.025, 4.968, 15.586], [3.741, 0.748, 19.394], [1.693, 3.987, 19.912], [9.2, 5.557, 23.025], [5.202, 5.556, 21.425], [5.244, 0.305, 23.391], [9.421, 1.495, 19.583], [6.499, 3.884, 19.884], [8.053, 7.308, 23.452], [2.096, 1.637, 17.119], [8.056, 0.314, 23.451], [0.778, 7.237, 19.657], [8.054, 3.806, 23.447], [3.951, 9.052, 23.015], [0.611, 9.09, 18.865], [-0.048, 9.05, 21.44], [7.291, 4.534, 17.087], [9.182, 3.552, 17.05], [9.154, 5.013, 18.736], [-0.005, 3.809, 23.39], [7.181, 7.314, 19.699], [2.552, 9.069, 18.351], [5.273, 5.703, 18.145], [2.48, 9.054, 21.628], [9.926, 1.692, 16.232], [3.906, 4.4, 15.792], [0.642, 5.374, 18.894], [7.732, 2.058, 21.628], [-0.004, 0.307, 23.39], [6.618, 7.307, 21.918], [8.072, 2.239, 18.392], [2.804, 7.305, 23.442], [9.203, 9.056, 23.027], [3.884, 5.28, 19.519], [7.731, 9.059, 21.641], [2.476, 5.556, 21.626], [7.331, 9.118, 18.809], [-0.041, 2.056, 21.434], [0.139, 2.602, 18.597], [6.553, 0.186, 19.845], [-0.05, 5.56, 21.438], [2.483, 2.054, 21.633], [5.245, 3.812, 23.39], [2.256, 2.11, 19.095], [2.805, 0.303, 23.446], [4.115, 9.271, 19.609], [0.452, 4.679, 16.959], [5.275, 8.994, 13.188], [3.913, 3.283, 18.933], [6.618, 0.308, 21.923], [3.948, 9.389, 15.851], [7.73, 5.558, 21.637], [5.244, 7.302, 23.386], [5.707, 5.151, 15.928], [6.615, 3.808, 21.918], [3.798, 0.787, 16.232], [3.951, 2.055, 23.022], [7.743, 9.019, 16.902], [5.205, 2.062, 21.44], [4.25, 1.455, 14.474], [-0.006, 7.308, 23.4], [5.205, 9.051, 21.433], [1.366, 3.805, 21.917], [1.368, 0.304, 21.919], [9.075, 4.032, 15.119], [5.702, 2.002, 18.982], [1.164, 1.728, 12.072], [5.82, 0.735, 13.253], [2.813, 2.384, 13.041], [6.061, 8.974, 15.526], [1.915, 8.662, 14.326], [0.059, 8.941, 17.068], [0.508, 7.569, 12.146], [6.952, 8.9, 9.874], [3.808, 7.281, 19.8], [5.406, 7.042, 15.892], [8.954, 0.089, 12.205], [1.24, 0.289, 15.075], [2.528, 5.695, 18.123], [3.66, 7.46, 17.236], [3.718, 4.008, 12.153], [1.591, 2.915, 14.95], [9.297, 10.015, 15.743]]}, "run_times": ["melt and quench of 2 cells with the learned potential PET-MAD, 64 runs (163 atoms): 2,283 to 5,986 s each on 4 vCPUs (AMD EPYC, Intel Xeon).", "r²SCAN relaxation in VASP, 127 runs (163 atoms): 1,312 to 5,011 s each on 16 vCPUs (AMD EPYC, Intel Xeon).", "HSE06 single point in VASP, 4 runs (163 atoms): 970 to 1,998 s each on 16 vCPUs (AMD EPYC)."]}